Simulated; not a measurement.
{"formula": "CuCrSbO6", "space_group": "P4_2nm", "property": "Bader charges", "method": {"name": "r²SCAN+U (U = 3 eV on Cu and 1 eV on Cr), with Bader's analysis of the density", "program": "our DFT code", "known_error": "In our tests on over 100 crystals, our DFT code's and VASP's mean charges of an element differed by 0.01 e in the median, and by about 0.3 e at most, in perchlorates, where our DFT code's match a calculation with all the electrons."}, "notes": ["A Bader charge is not an oxidation state: in a salt it's usually smaller, and in an alloy it also counts how the atoms share the space.", "Our own script averages the atoms' charges, and gives any maximum of the density on a bond between two like atoms of a non-metal or metalloid to those atoms.", "The values leave out spin–orbit coupling.", "The remaining notes are on the crystal's structure and ground state.", "In our tests on ten oxides and oxychlorides of divalent Cu, the gap in r²SCAN with a U missed measured ones by 0.4 eV on average, and was from 1.0 too narrow to 0.4 too wide.", "r²SCAN+U can choose the wrong magnetic order, or give one to a crystal that really has none."], "structure": {"cell": {"a": 4.513, "c": 9.052}, "sites": [["Cu", "2a", 0, 0, 0], ["Cr", "2a", 0, 0, 0.3329], ["Sb", "2a", 0, 0, 0.6654], ["O", "4c", 0.1921, 0.1921, 0.1711], ["O", "4c", 0.1934, 0.1934, 0.4949], ["O", "4c", 0.2044, 0.2044, 0.8315]], "relaxed_in": "r²SCAN+U (U = 3 eV on Cu and 1 eV on Cr)", "starting_structure": "a calculated one from the Alexandria database"}, "values": {"mean_charges_e": {"Cu": 1.51, "Cr": 2.14, "Sb": 3.1, "O": -1.13}, "mean_basin_volumes_Å3": {"Cu": 7.7, "Cr": 6.7, "Sb": 8.8, "O": 11.5}}, "ground_state": {"method": "r²SCAN+U", "program": "our DFT code", "energy_above_hull_meV_per_atom": 99, "magnetic_order": "ferrimagnetic"}, "run_times": {"this_property": ["Our DFT code, r²SCAN+U single point with Bader charges (18 atoms, 192 k-points, spin-polarised): 1.8 min on 4 vCPUs (AMD EPYC)."]}}